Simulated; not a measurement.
{"formula": "La4Mg", "space_group": "I4/mmm", "property": "orbital make-up of the electronic states", "method": {"name": "r²SCAN, with Löwdin's projections of the states", "program": "our DFT code", "known_error": "In our tests on 61 crystals, our DFT code and VASP agreed within 0.05 eV on a centre and 1 point on a share nine times in ten, but another choice of orbitals often changes a share by 10 to 60% of itself, and typically moves a centre by 0.1 eV, or by 0.3 for an early metal's d and 0.7 for a metal's p."}, "notes": ["Our DFT code projects the states on free atoms' orbitals, made orthogonal by Löwdin's method, and our own script averages over energy, so counts and shares are approximate.", "A shell's centre is the mean energy of the middle 80% of its filled states, over all its element's atoms, and its marks are the means around their 10% and 90% points. Its count includes its share of the bonds, so a formally empty shell has one too.", "Energies are from the Fermi level, and states are counted down to −12 eV, or −17 for La 5d. A shell may have gaps between its marks, so its centre is a mean and needn't be a level. Weight in a distant band can pull a mark far out, and the centre too.", "Densities of states are of both spins, and are converged to about 5%, except beside narrow peaks and in dips. Those at the Fermi level are averaged over about 0.1 eV, so beside a steep edge they take in its tail.", "The rest of the states lies in shells that aren't named, such as most elements' outer s, or in no orbital, as between the atoms. Most metals' empty p shells aren't projected on, so their neighbours' counts and shares take in part of that weight.", "The d shell of La is wide enough to take in part of the neighbours' states, so its weight in the filled states and at the Fermi level can be too high.", "The f shell of La is empty in the free atom, so its count is mixed in from other states, and its weight in the filled states and at the Fermi level depends much on the projection.", "The remaining notes are on the crystal's structure and ground state.", "r²SCAN can give a metal moments that are too large, or that the real one lacks, and can choose the wrong order."], "structure": {"cell": {"a": 3.853, "c": 24.133}, "sites": [["La", "4e", 0, 0, 0.1958], ["La", "4e", 0, 0, 0.4117], ["Mg", "2a", 0, 0, 0]], "relaxed_in": "r²SCAN", "starting_structure": "a calculated one from the Materials Project"}, "values": {"filled_shells": {"La 5d": {"electrons_per_atom": 2.4, "centre_eV": -0.94, "lower_mark_eV": -2.0, "upper_mark_eV": -0.3}, "La 4f": {"electrons_per_atom": 0.1, "centre_eV": -0.64, "lower_mark_eV": -1.4, "upper_mark_eV": -0.1}}, "states_at_the_fermi_level_per_eV_per_atom": 0.9, "mean_states_per_eV_per_atom_in_ranges_from_the_fermi_level": {"−1.5 to 0 eV": 1.35, "−0.3 to 0 eV": 0.9, "0 to 0.3 eV": 0.86, "0 to 1.5 eV": 1.48}, "shares_at_the_fermi_level_percent": {"La 5d": 76, "La 4f": 9, "the rest": 16}, "states_at_the_fermi_level_per_eV_per_atom_of_its_element": {"La 5d": 0.85, "La 4f": 0.095}}, "ground_state": {"method": "r²SCAN", "program": "our DFT code", "energy_above_hull_meV_per_atom": 0, "magnetic_order": "ferromagnetic"}, "notes_on_the_results": {"notes": ["Within 1.5 eV of the Fermi level the density of states, per eV and atom and averaged over about 0.1 eV, is highest (2.99) at the upper end of that range. Within 1.5 eV of the Fermi level it is lowest (0.84) at +0.25 eV."]}, "run_times": {"this_property": ["Our DFT code, r²SCAN single point with density of states, 2 runs (5 atoms, 9×9×9 k-mesh, 17×17×17 k-mesh for the density of states, spin-polarised): 42 to 50 s each on 16 vCPUs (AMD EPYC)."]}}